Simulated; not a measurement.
{"formula": "InGa7As8", "space_group": "F-43m", "property": "effective masses", "method": {"name": "r²SCAN without spin–orbit coupling or phonons, as the bare bands' conductivity masses, averaged over each edge's carriers at 300 K", "program": "The DFT code and BoltzTraP2 26.3.1", "known_error": "In our tests against HSE06 with spin–orbit coupling, r²SCAN's mean masses were 8% off for the electrons of 12 semiconductors and 13% off for the holes of nine, which were mostly too light."}, "notes": ["The distance to the next band is the least at one k-point, among the states within 0.1 eV of the edge.", "Spin–orbit coupling on its heavy atoms can change the masses markedly.", "Spin–orbit coupling splits a degenerate valence top, and in our tests on nine cubic crystals made the holes' density-of-states mass 1.8 times lighter.", "The calculated cell is nearly 8 copies of a smaller one. That folds the bands, so the next band can be the same one, brought from another wavevector."], "values": {"electron_mass_mₑ": 0.052, "electron_density_of_states_mass_mₑ": 0.048, "effective_density_of_conduction_states_at_300_K_per_cm3": 2.6e+17, "distance_to_the_next_conduction_band_eV": 0.47, "hole_mass_mₑ": 0.39, "hole_density_of_states_mass_mₑ": 1.4, "effective_density_of_valence_states_at_300_K_per_cm3": 4e+19, "distance_to_the_next_valence_band_eV": 0.0}, "structure": {"cell": {"a": 11.448}, "sites": [["In", "4a", 0, 0, 0], ["Ga", "4b", 0.5, 0.5, 0.5], ["Ga", "24g", 0.0001, 0.25, 0.25], ["As", "16e", 0.1298, 0.1298, 0.1298], ["As", "16e", 0.625, 0.625, 0.625]], "relaxed_in": "r²SCAN", "starting_structure": "an ordered model of a disordered alloy, made by putting other elements into a structure from the Materials Project or the Crystallography Open Database and relaxing it with the learned potential PET-OMat"}, "ground_state": {"method": "r²SCAN", "program": "dft", "energy_above_hull_meV_per_atom": 14, "magnetic_order": "none"}, "notes_on_the_results": {"notes": ["Three bands meet at the valence top.", "The remaining notes are on the crystal's structure and ground state.", "At its size, the gap in r²SCAN is typically 20 to 40% too narrow, by our tests, and can be under half the real one."]}, "run_times": {"this_property": ["r²SCAN single point with band energies (16 atoms, 4×4×4 k-mesh, bands at 10 k-points): 15 s on 4 vCPUs (AMD EPYC).", "r²SCAN single point with band energies, 5 runs (16 atoms, 4×4×4 k-mesh): from 18 s (bands at 53 k-points) to 51 s (bands at 320 k-points) on 16 vCPUs (AMD EPYC), summing to 2.8 min.", "BoltzTraP2, band interpolation and Boltzmann transport (16 atoms, 4 bands, 345 irreducible k-points): 5 s on 4 vCPUs (Intel Xeon).", "Together these used 46 vCPU-minutes."]}}